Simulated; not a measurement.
{"formula": "KNaNbCl6", "space_group": "P-31c", "property": "magnetic ordering temperature, exchange couplings and magnons", "method": {"name": "r²SCAN+rVV10 fit to collinear orders' energies, with a classical Monte Carlo", "program": "The DFT code and UppASD 6.0.2", "known_error": "On insulators in our tests, it came within a quarter of the measured ordering temperature for 8 of 17, and was mostly too high."}, "notes": ["These values belong to the calculated collinear order, which may well not be the real one, and another order would have others.", "The couplings are from the energies of collinear orders, with the relaxed crystal held. 9 runs were made, in cells of up to 36 atoms. The k-meshes have 24 to 48 points. The order's distortion, which is averaged out of the structure, is left out of these runs too. It lowers the calculated order, so the model can understate that order's stability and its ordering temperature.", "The Curie–Weiss temperature is much rougher than an ordering temperature, and can have the wrong sign where couplings compete.", "With the same couplings, quantum spins S would have mean-field and Curie–Weiss temperatures (S + 1)/S times as large as these classical ones.", "The remaining notes are on the crystal's structure and ground state.", "Without a U, the gap in r²SCAN+rVV10 of a compound with moments on an open d shell can be several times too narrow.", "r²SCAN+rVV10 can choose the wrong magnetic order, or give one to a crystal that really has none."], "caution": "Some of these results are doubtful; see the notes after them.", "structure": {"cell": {"a": 6.832, "c": 12.67}, "sites": [["K", "2b", 0, 0, 0], ["Na", "2c", "1/3", "2/3", 0.25], ["Nb", "2d", "2/3", "1/3", 0.25], ["Cl", "12i", 0.037, 0.3867, 0.6382]], "relaxed_in": "r²SCAN+rVV10", "starting_structure": "a calculated one from the Alexandria database"}, "values": {"curie_temperature_K": null}, "ground_state": {"method": "r²SCAN+rVV10", "program": "dft", "energy_above_hull_meV_per_atom": 39, "magnetic_order": "ferromagnetic", "kind_of_order_is_decided_in_this_method": false}, "notes_on_the_results": {"notes": ["Those differ slightly, which adds to the error of any difference between the runs, and can by itself fail a check.", "The fit is too poor for any of the figures below to be given as a value. Such a misfit comes from couplings of more than two spins, from orbitals that are filled differently in different orders, or from longer couplings than could be fitted.", "They are fitted to E = −Σ J e·e over pairs of unit vectors, so a positive J favours parallel spins. There are 2 couplings, out to 7.5 Å, which take in those of longer bonds. Of the couplings, 1 is too small to tell from none, and taken as none. The fit misses the energies by 3.4 meV per spin, where those energies span 7.2 meV per spin. The spins are Nb 1.0 μB, by the orders' net moments.", "The chief couplings in meV, each with the first atom's number of such neighbours: Nb–Nb +0.24 (6 at 7.46 Å).", "All of one atom's couplings add up to: Nb +1.44 meV.", "In the model this order is stable against every small turn, so no spiral, canting or other order lies lower.", "In a classical Monte Carlo (UppASD) it orders at 4.0 K, against 5.6 K in mean field. The Curie–Weiss temperature is +5.6 K for these classical spins.", "Magnons, by UppASD's linear spin-wave theory without anisotropy: their band is 5.8 meV wide, and the stiffness D of ħω = Dq² is 19 meV Å², the geometric mean of three principal values that run from 11 to 58. That is an exchange stiffness A of 0.03 pJ/m.", "The remaining notes are on the crystal's structure and ground state.", "The magnetic order is undecided, since the lowest states are too close to rank with confidence.", "A distortion to a lower symmetry strains the crystal by up to 0.5% and shifts atoms by up to 0.03 Å, which is averaged out in the structure that is given."]}, "run_times": {"this_property": ["r²SCAN+rVV10 single point, 4 runs (48 k-points, spin-polarised): from 31 s (18 atoms) to 94 s (36 atoms) on 16 vCPUs (Intel Xeon), summing to 4.2 min.", "r²SCAN+rVV10 single point, 5 runs (36 atoms, 24 k-points, spin-polarised): 35 to 69 s each on 16 vCPUs (Intel Xeon), summing to 4.2 min.", "UppASD, classical Heisenberg Monte Carlo temperature scan with the model's ground state and spin waves (2 spins and 6 couplings per cell, supercells of some thousands of spins): 22 s on 16 vCPUs (AMD EPYC).", "Together these used 2.4 vCPU-hours."]}}